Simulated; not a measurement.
{"formula": "CdTe", "space_group": "P6_3mc", "property": "electronic permittivity and Born charges", "method": {"name": "HSE06 perturbation theory, with the ions held, on the structure from r²SCAN+rVV10", "program": "dft", "known_error": "In our tests of HSE06 on 19 crystals without moments, the electronic permittivity was typically 2% from the measured one, and at worst 35% too low."}, "notes": ["The indices and the reflectance, at normal incidence, hold well below the gap and above the vibrations, and the polarisability is by Clausius and Mossotti's relation. A single permittivity is a mean over directions, and the single index and the reflectance follow from the mean electronic permittivity. The principal indices are listed lowest first, and the birefringence is their spread.", "Tensors have x along a and y in the plane of a and b, and a Born tensor is that of the atom at its site's listed position, with a row for each direction of the field.", "The structure's stability wasn't tested in HSE06.", "The values leave out spin–orbit coupling.", "The remaining notes are on the crystal's structure and ground state.", "The gap in r²SCAN+rVV10 is typically 20 to 30% too narrow, by our tests.", "With spin–orbit coupling a gap in r²SCAN+rVV10 is usually too narrow, so it needn't be nearer the real one than the gap without."], "caution": "Some of these results are doubtful; see the notes after them.", "values": {"electronic_permittivity": 6.88, "refractive_index": 2.62, "principal_refractive_indices": [2.616, 2.616, 2.637], "birefringence": 0.021, "reflectance_below_the_gap": 0.201, "electronic_polarisability_Å3_per_formula_unit": 11.0, "electronic_permittivity_tensor": [[6.84, 0, 0], [0, 6.84, 0], [0, 0, 6.95]], "born_charges_e": [{"site": "Cd", "mean": 2.16, "tensor": [[2.12, 0, 0], [0, 2.12, 0], [0, 0, 2.24]]}, {"site": "Te", "mean": -2.16, "tensor": [[-2.12, 0, 0], [0, -2.12, 0], [0, 0, -2.24]]}]}, "measured": ["Measured on CdTe (F-43m): electronic permittivity 7.13.", "Measured on CdTe (zincblende, F-43m): electronic permittivity 7.1 (300 K).", "Measured on CdTe (F-43m): electronic permittivity 7.21.", "Measured on CdTe (F-43m): refractive index 2.84 (at 1000 nm, 295 K).", "Measured on CdTe (F-43m): refractive index 2.6 (approximate).", "Measured on CdTe (zincblende, F-43m): refractive index 2.6 (infrared)."], "structure": {"cell": {"a": 4.605, "c": 7.55}, "sites": [["Cd", "2b", "1/3", "2/3", 0], ["Te", "2b", "1/3", "2/3", 0.3742]], "relaxed_in": "r²SCAN+rVV10", "starting_structure": "a calculated one from the Materials Project"}, "ground_state": {"method": "r²SCAN+rVV10", "program": "dft", "energy_above_hull_meV_per_atom": 0, "magnetic_order": "none"}, "notes_on_the_results": {"notes": ["Where the gap without exact exchange is narrow or closed, as it is here, HSE06's electronic permittivity can be far off."]}, "run_times": {"this_property": ["HSE06 single point (4 atoms, 75 k-points): 9 s on 16 vCPUs (AMD EPYC).", "HSE06 DFPT permittivity and Born charges with their ground state (4 atoms, 75 k-points, 600-point k-mesh for the field's response in a reduced basis, 18-point k-mesh for the exact exchange in that response): 8.7 min on 16 vCPUs (AMD EPYC).", "Together these used 2.4 vCPU-hours."]}}